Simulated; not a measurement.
{"formula": "RbKFeBr4", "space_group": "P-1", "property": "relaxed structure and formation energy", "method": {"name": "r²SCAN+U+rVV10 (U = 2.5 eV on Fe)", "program": "dft", "known_error": "On oxides and halides with a U in our tests, it missed measured formation enthalpies by 0.03 eV per atom and volumes by 2% on average. Its competing phases and elements may have used any of our builds. Put on one zero, their energies agreed within 0.13 meV per atom in nine of ten, but about one magnetic run in fifty ended in another state."}, "notes": ["A learned potential took the relaxation's first steps, and DFT finished it. No distortion of lower symmetry was looked for, except any that an order of spins or orbitals brings, so the crystal may be unstable against one.", "The hull is built from a list of measured and predicted phases of these elements, in the same method. Most of those were relaxed by a learned potential and then loosely by DFT, which in a few left the potential's cell as it was.", "The energies of the metals with a U, and of O₂, F₂ and Cl₂, each have a shift that is fitted to measured formation enthalpies.", "A label such as Br1 counts that element's sites, in the structure's order.", "The formation energy is relative to bcc Rb, bcc K, Fe's fitted energy and solid Br₂.", "Our list of phases has no other structure of this formula, so none was compared.", "Its gap is called direct or indirect in the zone of the magnetic cell, which is twice as large as the crystal's primitive cell and folds its bands.", "In our tests on five chlorides and bromides, the gap in r²SCAN with a U was up to 1.5 eV too narrow.", "r²SCAN+U+rVV10 can choose the wrong magnetic order, or give one to a crystal that really has none.", "With a U, an order of the d orbitals can distort a crystal far more than it really does."], "caution": "Some of these results are doubtful; see the notes after them.", "values": {"formation_energy_eV_per_atom": -1.495, "energy_above_hull_meV_per_atom": 21, "band_gap_eV": 2.93, "gap_is_direct": true, "least_direct_gap_eV": 2.93, "density_g_per_cm3": 3.51, "volume_Å3_per_atom": 33.82, "magnetic_order": "antiferromagnetic", "kind_of_order_is_decided_in_this_method": true, "net_moment_μB_per_formula_unit": 0.0, "dimensions_of_bonding": 3, "is_polar": false, "nearest_neighbours_Å": {"Fe–Br": 2.44, "K–Br": 3.31, "Rb–Br": 3.4}, "neighbours": {"Rb": "8 Br at 3.40 to 3.91 Å [1 more Br at 4.65 Å]", "K": "7 Br at 3.31 to 3.67 Å [2 more Br at 4.19 to 4.27 Å]", "Fe": "4 Br (1 at 2.44, 1 at 2.45 and 2 at 2.46 Å) [FeBr₄ tetrahedron, angles 101 to 117°]", "Br1": "1 Fe at 2.44 Å, 1 K at 3.31 Å and 3 Rb (1 at 3.42, 1 at 3.77 and 1 at 3.91 Å)", "Br2": "1 Fe at 2.45 Å, 2 K at 3.32 and 3.67 Å and 1 Rb at 3.40 Å", "Br3 and Br4": "1 Fe at 2.46 Å, 2 K at 3.31 to 3.36 Å and 2 Rb at 3.47 to 3.53 Å"}, "shortest_distances_of_other_pairs_Å": {"K–Fe": 3.84}, "lowest_mixture_of_other_formulas": [{"formula": "RbFeBr3", "space_group": "P6_3/mmc", "share_of_atoms": 0.714, "formation_energy_eV_per_atom": -1.331, "structure_is_by_analogy": true}, {"formula": "KBr", "space_group": "Fm-3m", "share_of_atoms": 0.286, "formation_energy_eV_per_atom": -1.979, "structure_is_from": "the Materials Project"}], "energy_above_that_mixture_meV_per_atom": 21}, "structure": {"cell": {"a": 7.242, "b": 7.413, "c": 9.331, "alpha": 89.51, "beta": 71.02, "gamma": 88.42}, "sites": [["Rb", "2i", 0.233, 0.2425, 0.0686], ["K", "2i", 0.2821, 0.2721, 0.5512], ["Fe", "2i", 0.2784, 0.7511, 0.3046], ["Br", "2i", 0.0896, 0.7554, 0.1302], ["Br", "2i", 0.0953, 0.7398, 0.5755], ["Br", "2i", 0.4882, 0.5073, 0.7634], ["Br", "2i", 0.4959, 0.9966, 0.7402]], "relaxed_in": "r²SCAN+U+rVV10 (U = 2.5 eV on Fe)", "before_relaxation": {"source": "a calculated one from the Alexandria database", "space_group": "P2_1/m", "cell": {"a": 7.524, "b": 7.628, "c": 9.5, "beta": 108.35}, "sites": [["Rb", "2e", 0.2272, 0.25, 0.4303], ["K", "2e", 0.2795, 0.25, 0.9491], ["Fe", "2e", 0.7198, 0.25, 0.8044], ["Br", "2e", 0.9013, 0.25, 0.0662], ["Br", "2e", 0.9127, 0.25, 0.64], ["Br", "4f", 0.4955, 0.5005, 0.2505]]}}, "notes_on_the_results": {"notes": ["The lowest orders that were compared lie within 1 meV per magnetic atom of each other, so in this method the crystal would order only below about 10 K, if at all, unless other pairs of spins couple more strongly.", "The crystal's relaxation began in space group P2_1/m with 14 atoms in the primitive cell, and didn't keep that symmetry.", "Occupations of the d shells' natural orbitals, out of 1 for each spin, with U = 2.5 eV on Fe: Fe, majority 1.00 × 5 and minority 0.99, 0.11, 0.10, 0.07, 0.05.", "The electrons with a U may settle in several states, and this is the lowest that a search found in this cell. The orbitals with a U have less symmetry than the starting structure, and the atoms were free to follow."]}, "run_times": {"relaxation_and_ground_state": ["The learned potential PET-OMat, first guess at the structure, which DFT may not use (14 atoms): 17 s on 4 vCPUs (Intel Xeon).", "r²SCAN+U+rVV10 single point, 31 runs (spin-polarised): from 7 s (28 atoms, 9 k-points, light settings) to 83 s (28 atoms, 48 k-points) on 16 vCPUs, summing to 8.8 min.", "r²SCAN+U+rVV10 single point (14 atoms, 18 k-points, light settings): 19 s on 4 vCPUs (Intel Xeon).", "r²SCAN+U+rVV10 search for the lowest filling of the orbitals, 2 runs (14 atoms, spin-polarised, light settings): 3.6 min (8 k-points) and 6.2 min (6 k-points) on 4 vCPUs (Intel Xeon).", "r²SCAN+U+rVV10 search for the lowest filling of the orbitals (28 atoms, 4 k-points, spin-polarised, light settings): 71 s on 16 vCPUs (Intel Xeon).", "r²SCAN+U+rVV10 relaxation, 2 runs (14 atoms, spin-polarised): 19 s (24 k-points, 2 steps) and 37 s (3×3×3 k-mesh, 8 steps) on 16 vCPUs (Intel Xeon).", "r²SCAN+U+rVV10 single point with band energies, 2 runs (28 atoms, 48 k-points, spin-polarised): 88 s (bands at 67 k-points) and 2.4 min (bands at 84 k-points) on 16 vCPUs (Intel Xeon).", "Together these used 4.6 vCPU-hours."]}}